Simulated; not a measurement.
{"formula": "Cs2NaAsO4", "space_group": "P2_1/m", "property": "Seebeck coefficient against doping and temperature", "of": {"carriers": "electrons"}, "method": {"name": "Boltzmann equation at a constant relaxation time, on r²SCAN's bands with spin–orbit coupling", "program": "The DFT code and BoltzTraP2 26.3.1", "known_error": "In our only tests with gaps over 1 eV in r²SCAN, on three oxides and TiCoSb, whose gaps reach 2.2 eV, it fell short of all 14 measured coefficients, typically by a third."}, "notes": ["BoltzTraP2 interpolated the bands from 138 k-points that symmetry leaves distinct, and misses further points near the edges by about 2 meV.", "Each mass is that of one parabolic band with as many electrons and the same conductivity or Seebeck coefficient.", "The values without an axis are for grains of all orientations side by side. In so low a symmetry the axes are the conductivity's principal ones, which are found anew at each doping and temperature.", "While one sign of carrier conducts, the coefficient depends on how the relaxation time changes with energy, and not on its length. The second set of values has scattering in proportion to the density of states, which in doped crystals missed measurements by more, nearly always falling short, and sometimes had the wrong sign.", "The highest power factor is sought among the dopings of 10¹⁷ to 10²¹ per cm³ that give the coefficient the carriers' own sign, and leave the Fermi level within 0.5 eV of the gap.", "Doping only moves the Fermi level in the static crystal's bands, which is crude at 10²¹ per cm³. Phonon drag and polarons are left out, and whether the crystal can be so doped or so heated isn't calculated.", "The remaining notes are on the crystal's structure and ground state.", "The gap in r²SCAN is typically 20 to 30% too narrow, by our tests."], "caution": "Some of these results are doubtful; see the notes after them.", "values": {"net_doping_per_cm3": [1e+18, 1e+19, 1e+20, 1e+21], "seebeck_coefficient_microvolt_per_K": {"300 K": [-381, -192, -58, null], "600 K": [-471, -276, -109, null], "900 K": [-525, -329, -148, null]}, "seebeck_coefficient_with_scattering_by_density_of_states_microvolt_per_K": {"300 K": [-331, -151, -36, null], "600 K": [-422, -229, -72, null], "900 K": [-473, -278, -104, null]}, "seebeck_coefficient_by_axis_microvolt_per_K": {"best conducting": {"300 K": [-381, -193, -59, null], "600 K": [-472, -277, -109, null], "900 K": [-526, -329, -149, null]}, "second": {"300 K": [-381, -192, -58, null], "600 K": [-471, -276, -109, null], "900 K": [-525, -328, -148, null]}, "third": {"300 K": [-381, -192, -58, null], "600 K": [-471, -276, -108, null], "900 K": [-524, -328, -148, null]}}, "conductivity_over_relaxation_time_1e18_per_ohm_m_s": {"300 K": [0.066, 0.66, 6.2, null], "600 K": [0.064, 0.64, 6.1, null], "900 K": [0.062, 0.62, 5.9, null]}, "conductivity_over_relaxation_time_by_axis_1e18_per_ohm_m_s": {"best conducting": {"300 K": [0.071, 0.7, 6.7, null], "600 K": [0.069, 0.68, 6.5, null], "900 K": [0.066, 0.66, 6.4, null]}, "second": {"300 K": [0.065, 0.64, 6.1, null], "600 K": [0.063, 0.62, 5.9, null], "900 K": [0.06, 0.6, 5.8, null]}, "third": {"300 K": [0.064, 0.63, 5.9, null], "600 K": [0.061, 0.61, 5.8, null], "900 K": [0.059, 0.59, 5.6, null]}}, "fermi_level_above_the_conduction_band_bottom_eV": {"300 K": [-0.05, 0.02, 0.18, null], "600 K": [-0.15, -0.03, 0.17, null], "900 K": [-0.28, -0.1, 0.14, null]}, "conductivity_mass_in_electron_masses": {"300 K": [0.42, 0.43, 0.45, null], "600 K": [0.44, 0.44, 0.46, null], "900 K": [0.45, 0.46, 0.48, null]}, "seebeck_mass_in_electron_masses": {"300 K": [0.42, 0.42, 0.43, null], "600 K": [0.42, 0.42, 0.43, null], "900 K": [0.43, 0.43, 0.43, null]}, "highest_power_factor_over_relaxation_time_1e10_W_per_m_K2_s": {"300 K": 2.7, "600 K": 7.3, "900 K": 13}, "doping_at_that_power_factor_per_cm3": {"300 K": 2e+19, "600 K": 7e+19, "900 K": 1e+20}, "seebeck_coefficient_at_that_power_factor_microvolt_per_K": {"300 K": -130, "600 K": -134, "900 K": -138}, "gap_of_these_bands_eV": 4.61}, "structure": {"cell": {"a": 6.052, "b": 6.158, "c": 8.29, "beta": 92.25}, "sites": [["Cs", "2e", 0.1639, 0.25, 0.1878], ["Cs", "2e", 0.7017, 0.25, 0.4934], ["Na", "2e", 0.6389, 0.25, 0.9775], ["As", "2e", 0.2132, 0.25, 0.7613], ["O", "2e", 0.2023, 0.25, 0.5567], ["O", "2e", 0.9526, 0.25, 0.8306], ["O", "4f", 0.3543, 0.0283, 0.8325]], "relaxed_in": "r²SCAN", "starting_structure": "a measured one from the Crystallography Open Database"}, "ground_state": {"method": "r²SCAN", "program": "dft", "energy_above_hull_meV_per_atom": 0, "magnetic_order": "none"}, "notes_on_the_results": {"notes": ["The bands have a gap of 4.61 eV, against a gap of 4.61 eV without spin–orbit coupling.", "Within 0.3 eV of their bottom, the conduction bands have minima at Γ (one valley).", "A null Seebeck coefficient at one doping is where the Fermi level would lie over 0.5 eV beyond the gap, which wasn't calculated."]}, "run_times": {"this_property": ["r²SCAN+SOC single point with band energies, 3 runs (16 atoms, 36 k-points): from 19 s (bands at 48 k-points) to 33 s (bands at 84 k-points) on 16 vCPUs (AMD EPYC), summing to 73 s.", "BoltzTraP2, band interpolation and Boltzmann transport (16 atoms, 16 bands, 138 irreducible k-points): 5 s on 4 vCPUs (AMD EPYC).", "BoltzTraP2, band interpolation and search for valleys (16 atoms, 16 bands, 138 irreducible k-points): 3 s on 4 vCPUs (AMD EPYC).", "Together these used 20 vCPU-minutes."]}}